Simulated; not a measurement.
{"formula": "ZnAl2Te4", "space_group": "I-4", "property": "effective masses", "method": {"name": "r²SCAN+rVV10 without spin–orbit coupling or phonons, as the bare bands' conductivity masses, averaged over each edge's carriers at 300 K", "program": "The DFT code and BoltzTraP2 26.3.1", "known_error": "In our tests against HSE06 with spin–orbit coupling, r²SCAN's mean masses were 8% off for the electrons of 12 semiconductors and 13% off for the holes of nine, which were mostly too light."}, "notes": ["A carrier's mass is the harmonic mean over directions.", "The distance to the next band is the least at one k-point, among the states within 0.1 eV of the edge.", "Spin–orbit coupling on its heavy atoms can change the masses markedly.", "Spin–orbit coupling splits a degenerate valence top, and can make the holes' density-of-states mass lighter.", "Coordinates of k are in the reciprocal axes of the conventional cell.", "The remaining notes are on the crystal's structure and ground state.", "The gap in r²SCAN+rVV10 is typically 20 to 30% too narrow, by our tests.", "With spin–orbit coupling a gap in r²SCAN+rVV10 is usually too narrow, so it needn't be nearer the real one than the gap without."], "structure": {"cell": {"a": 5.999, "c": 11.831}, "sites": [["Zn", "2a", 0, 0, 0], ["Al", "2b", 0, 0, 0.5], ["Al", "2c", 0, 0.5, 0.25], ["Te", "8g", 0.2349, 0.2618, 0.6327]], "relaxed_in": "r²SCAN+rVV10", "starting_structure": "a calculated one from the Materials Project"}, "values": {"electron_mass_mₑ": 0.41, "electron_masses_by_direction_mₑ": {"in the ab plane": 0.52, "along c": 0.28}, "electron_density_of_states_mass_mₑ": 0.4, "effective_density_of_conduction_states_at_300_K_per_cm3": 6.4e+18, "conduction_bottom_at": "zone-boundary point k = (0, 0, 1)", "distance_to_the_next_conduction_band_eV": 0.25, "hole_mass_mₑ": 0.65, "hole_masses_by_direction_mₑ": {"in the ab plane": 0.64, "along c": 0.67}, "hole_density_of_states_mass_mₑ": 2.0, "effective_density_of_valence_states_at_300_K_per_cm3": 7.3e+19, "valence_top_at": "Γ", "distance_to_the_next_valence_band_eV": 0.0}, "ground_state": {"method": "r²SCAN+rVV10", "program": "dft", "energy_above_hull_meV_per_atom": 0, "magnetic_order": "none"}, "notes_on_the_results": {"notes": ["Two bands meet at the valence top."]}, "run_times": {"this_property": ["r²SCAN+rVV10 single point with band energies (7 atoms, 4×4×4 k-mesh, bands at 39 k-points): 19 s on 4 vCPUs (AMD EPYC).", "r²SCAN+rVV10 single point with band energies, 5 runs (7 atoms, 4×4×4 k-mesh): from 16 s (bands at 261 k-points) to 20 s (bands at 320 k-points) on 16 vCPUs (AMD EPYC), summing to 88 s.", "BoltzTraP2, band interpolation and Boltzmann transport (7 atoms, 7 bands, 799 irreducible k-points): 20 s on 4 vCPUs (Intel Xeon).", "Together these used 26 vCPU-minutes."]}}